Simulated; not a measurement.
{"property": "capture of carriers at a defect's level", "host": "silicon", "formula": "Si", "space_group": "Fd-3m", "defect": "Mn on a site of Si", "symbol": "Mn_Si", "level": "(0/-1)", "series": ["Capture at the levels of Mn_Si in silicon", "Capture at the (0/-1) level of Mn_Si in silicon, alone and with a neighbouring defect", "Capture at the (0/-1) level of defects on a site of Si in silicon", "Capture at the (0/-1) level of Mn on a group-IV site, in several hosts"], "method": "Every value is calculated by DFT, and not measured, in our plane-wave PAW DFT code. Each is under its method's name: the screened hybrid HSE06; DD-r²SCAN, which is r²SCAN with a share of 1/ε∞ = 0.089 of unscreened exact exchange; the middle-range hybrid HISS; or plain r²SCAN, whose gap is too narrow. The cell has 216 sites, on r²SCAN's lattice, with a shifted 2×2×2 k-mesh and smooth cutoffs centred on 360 eV (HSE06 and HISS) and 480 eV (DD-r²SCAN and r²SCAN). Each charge's start came from a search of many sites, shapes and spins in r²SCAN and HSE06. HSE06 relaxed those starts. To find two states that a downhill path joins, one charge's structure is then given the other charge and relaxed. Each method relaxed both states at those spins, and followed each along the line through the minima, with closed shells kept unpolarised. Lower electronic states were searched for at both minima's structures, and not at the other points. The points take a looser SCF tolerance than the default, which moved a test's energy by under 0.2 meV. Where the carrier leaves its orbital on the defect, the difference of the two curves is extended as a straight line. Levels have Kumagai and Oba's correction (Phys. Rev. B 89, 195205), and count from that method's own band edges. Cross-sections follow Alkauskas, Yan and Van de Walle (Phys. Rev. B 90, 075202), on each method's anharmonic curves. All take HSE06's electron–phonon coupling with the bands within 26 meV of the edge, uncorrected for the cell's charge, and a point charge's Sommerfeld factor at HSE06's harmonic mean mass. That analysis is by our own code. There is no spin–orbit coupling, dispersion term, vibrational entropy or narrowing of the gap by vibrations.", "lab_check": {"result": "This kind missed most of the marks that were set before it was compared with measurements. Only its levels passed. The figures are HSE06's, mostly for Si, Ge and GaN, and no gate oxide or silicon nitride was checked.", "levels": "Passed in HSE06 and DD-r²SCAN, and missed in the other two. 55 of 57 were found, and missed by 0.13 eV on average (10% of the gap), and by up to 0.67. DD-r²SCAN's missed by 0.13, HISS's by 0.18 and r²SCAN's by 0.28. Differences within a host missed by 0.14 eV, which is 90% of their mean size, though those over 0.2 eV had the right sign in 93% of pairs. The only three in oxides (Ga₂O₃ and ZnO) were all about 0.4 eV too shallow (34 to 71% of their depth). HSE06's gaps of GaN and AlN are 8% too narrow, and the other hybrids' 5 to 16% too wide. Oxides' gaps may be further off.", "relaxation_energies": "Missed. 20 were too large by 0.17 eV on average (53% of the measured mean), as an offset and not a factor, and the other hybrids' were larger still. In GaN about 0.07 eV of that comes from how the measured ones are defined. Changes within a host were good to 28%, and those over 0.1 eV had the right sign in 96% of pairs. Ten phonon energies were 37% too low, largely as they leave out the ions beyond the cell.", "light": "Missed. All 16 energies were too low, by 0.45 eV on average (17%; DD-r²SCAN's missed by 12% and HISS's by 11%) and by up to 1.3 in ZnO, though changes over 0.2 eV within a host all had the right sign. Ten widths in GaN were within 11% on average, but their order was unreliable.", "cross_sections": "Missed badly. 30 of 44 got a value. The 16 that release under three times their relaxation energy were off by a median factor of 10, and by up to 10⁵. The other 14 were off by a median factor of about 6,000, and by up to 10¹⁰ or more, nearly all too low, as were all 7 at attractive centres.", "barriers": "Missed. The cross-sections' own had a value for only 11, which missed by 0.02 eV on average, or as much as their size. Of the 16 classical barriers on the curves, 8 were under 0.1 eV, and the rest were 0.12 to 2.3 eV. So a high barrier or a small cross-section here doesn't show that the real capture is slow."}, "known_error": "A random sample, of 69 levels of 25 defects, was repeated in HSE06 in a cell about twice as large, at one k-point. In gaps over 2 eV the levels moved by 0.3% of the gap on average, the relaxation energies by 1.5% of their mean and the barriers by 5% of theirs. In narrower gaps those were 1.3%, 7% and 27%, the last mostly in a few cases. Cross-sections typically moved under twofold, but at worst by over 10⁵ (in Ge). By the later, fuller set of those repeats, about one in nine distances between the minima, and one in seven Huang–Rhys factors, moved by 10% or more. Searching 26 crossings in all coordinates changed their barriers by about 20% of their mean, and lowered 5 by over 0.1 eV. In a small cell, VASP's HSE06 repeated 172 sums of the two relaxation energies to 0.3% of their mean in the wider gaps, and to 0.5% in the narrower. In one more it ended in another electronic state, and was 55% higher. A barrier that rests on an extended curve is rough. Searching 47 defects again, with three times the random moves, found a state that was over 0.1 eV lower at 5 of their 154 stable charges (3%), all in oxides.", "definitions": "Q is the mass-weighted distance along the straight line from the higher charge's minimum (x = 0) to the lower's (x = 1). A charge's relaxation energy is its energy at the other's structure above its own minimum. Its phonon energy is from the cell's curvature along Q about that minimum, and its Huang–Rhys factor counts the phonons in its relaxation. A barrier on the curves is the least classical energy at which the two states meet, with the carrier at its band's edge. Tunnelling or a crossing off the line can make a real activation energy far lower, and a repulsive centre's field adds to it. Marcus's is (released − λ)²/4λ, for the mean relaxation energy λ, where the two are within twofold. A capture is inverted if it releases more than the final charge's relaxation energy. Light's energies are vertical ones, between the level and that band's edge. They're given where they lie in the gap and both charges keep the carrier on the defect, and don't show that it glows. A width is at half height, for a Gaussian. It takes one vibration along the line for all those in the cell, and so is narrower than they would give wherever soft and stiff ones both take part. A cross-section is for direct capture by many phonons alone, into one final structure, and is the coefficient over √(3kT/m), with the density-of-states mass. It leaves out capture through excited or hydrogen-like states, other vibrations, Auger capture and light, so a real one can be far larger. The carrier is taken to be in its band, though many oxides trap holes by themselves. A host's atom between the sites, with an empty site beside it, has sometimes just swung aside by about 1 Å, with its bonds whole. A small v is a vacancy.", "notes_with_values_in_HSE06_unless_they_name_another_method": ["Some of these results are doubtful; see the notes after them."], "band_gap_eV": {"HSE06": 1.14, "DD-r²SCAN": 1.15, "HISS": 1.42, "r²SCAN": 0.77}, "level_above_valence_band_eV": {"HSE06": 0.62, "DD-r²SCAN": 0.64, "HISS": 0.76, "r²SCAN": 0.52}, "distance_between_the_minima_u½Å": {"HSE06": 1.54, "DD-r²SCAN": 1.5, "HISS": 2.26, "r²SCAN": 1.42}, "longest_move_of_an_atom_Å": {"HSE06": 0.09, "DD-r²SCAN": 0.09, "HISS": 0.15, "r²SCAN": 0.08}, "states": [{"charge": 0, "net_spin_μB": 3, "structure_in_HSE06": "One Mn lies on a 4-fold site of Si, with 4 Si at 2.46 Å.", "relaxation_energy_eV": {"HSE06": 0.1, "DD-r²SCAN": 0.1, "HISS": 0.12, "r²SCAN": 0.07}, "phonon_energy_meV": {"HSE06": 19, "DD-r²SCAN": 19, "HISS": 20, "r²SCAN": 18}, "Huang_Rhys_factor": {"HSE06": 5.3, "DD-r²SCAN": 5.1, "HISS": 5.9, "r²SCAN": 3.7}}, {"charge": -1, "net_spin_μB": 4, "structure_in_HSE06": "One Mn lies on a 4-fold site of Si, with 4 Si at 2.44 Å.", "relaxation_energy_eV": {"HSE06": 0.1, "DD-r²SCAN": 0.1, "HISS": 0.12, "r²SCAN": 0.08}, "phonon_energy_meV": {"HSE06": 19, "DD-r²SCAN": 19, "HISS": 20, "r²SCAN": 19}, "Huang_Rhys_factor": {"HSE06": 5.4, "DD-r²SCAN": 5.2, "HISS": 5.9, "r²SCAN": 4.2}}], "electron_capture": {"reaction": "Mn_Si(0) + e⁻ → Mn_Si(-1)", "centre": "neutral", "energy_released_eV": {"HSE06": 0.52, "DD-r²SCAN": 0.51, "HISS": 0.66, "r²SCAN": 0.26}, "barrier_rests_on_an_extended_curve_in": "HSE06, DD-r²SCAN, HISS and r²SCAN", "barrier_on_the_curves_eV": {"HSE06": 0.46, "DD-r²SCAN": 0.45, "HISS": 0.92, "r²SCAN": 0.17}, "Marcus's_barrier_eV": {"HSE06": 0.42, "DD-r²SCAN": 0.42, "HISS": 0.61, "r²SCAN": 0.12}, "emitted_light_eV": {"HSE06": 0.42, "DD-r²SCAN": 0.41, "HISS": 0.54, "r²SCAN": 0.18}, "its_width_at_0_K_eV": {"HSE06": 0.1, "DD-r²SCAN": 0.1, "r²SCAN": 0.07}, "absorbed_light_that_frees_the_carrier_eV": {"HSE06": 0.63, "DD-r²SCAN": 0.61, "HISS": 0.78, "r²SCAN": 0.32}, "doubts_on_the_cross_section": "In HSE06 the capture releases over three times its relaxation energy, where one vibration gives far too little, and other routes usually take over. The coupling is that of one of several orbitals of nearly the same energy, so the carrier's own may differ.", "direct_multiphonon_cross_section_at_300_K_cm²": {"HSE06": 4.8e-21, "DD-r²SCAN": 7.3e-21, "HISS": 2.1e-24, "r²SCAN": 1.2e-17}, "its_range_among_the_hybrids_in_decades": 3.5, "in_HSE06": {"coupling_eV_per_u½Å": 0.0039, "coupling_taken_at": "Mn_Si(-1)", "Sommerfeld_factor_at_300_K": 1.0, "coefficient_at_300_K_cm³_per_s": 1e-13, "cross_section_cm²": {"150 K": 4.1e-23, "450 K": 8.6e-20}, "its_activation_energy_near_300_K_eV": 0.19}}, "hole_capture": {"reaction": "Mn_Si(-1) + h⁺ → Mn_Si(0)", "centre": "attractive", "energy_released_eV": {"HSE06": 0.62, "DD-r²SCAN": 0.64, "HISS": 0.76, "r²SCAN": 0.52}, "barrier_rests_on_an_extended_curve_in": "HSE06, DD-r²SCAN and HISS", "barrier_on_the_curves_eV": {"HSE06": 0.65, "DD-r²SCAN": 0.75, "HISS": 1.89, "r²SCAN": "not found, as the level stops moving"}, "Marcus's_barrier_eV": {"HSE06": 0.64, "DD-r²SCAN": 0.74, "HISS": 0.87, "r²SCAN": 0.67}, "emitted_light_eV": {"HSE06": 0.52, "DD-r²SCAN": 0.54, "HISS": 0.65, "r²SCAN": 0.45}, "its_width_at_0_K_eV": {"HSE06": 0.1, "DD-r²SCAN": 0.1, "HISS": 0.08}, "absorbed_light_that_frees_the_carrier_eV": {"HSE06": 0.72, "DD-r²SCAN": 0.74, "HISS": 0.88, "r²SCAN": 0.59}, "doubts_on_the_cross_section": "In HSE06 the capture releases over three times its relaxation energy, where one vibration gives far too little, and other routes usually take over. The coupling is that of one of several orbitals of nearly the same energy, so the carrier's own may differ. An attractive centre often captures much faster through its hydrogen-like states.", "direct_multiphonon_cross_section_at_300_K_cm²": {"HSE06": 2.6e-21, "DD-r²SCAN": 2.6e-22, "HISS": "under 1e-24"}, "in_HSE06": {"coupling_eV_per_u½Å": 0.012, "coupling_taken_at": "Mn_Si(0)", "Sommerfeld_factor_at_300_K": 6.9, "coefficient_at_300_K_cm³_per_s": 4e-14, "cross_section_cm²": {"150 K": 3.6e-24, "450 K": 1.4e-19}, "its_activation_energy_near_300_K_eV": 0.26}}, "agreement_between_methods": {"the_level_lies": {"in the gap's upper half": "HSE06, DD-r²SCAN, HISS and r²SCAN"}, "the_lower_barrier_on_the_curves_is": {"the electron's": "HSE06, DD-r²SCAN and HISS"}, "the_electron's_capture_is": {"inverted": "HSE06, DD-r²SCAN, HISS and r²SCAN"}, "the_hole's_capture_is": {"inverted": "HSE06, DD-r²SCAN, HISS and r²SCAN"}, "range_of_λ_among_the_hybrids_as_percent_of_its_mean": 18}, "atoms_in_HSE06": {"orbital_that_takes_the_carrier": "By Löwdin's projections at x = 0.5 and one k-point, which can make like atoms differ, it has 17% on Si2 (mostly p), 13% on Si1 (mostly p), 11% on Si3 (mostly p), 9% on Mn1 (mostly d) and 8% on Si4 (mostly p), and 9% on the half of the atoms that is furthest from the defect.", "bonds_and_near_distances_that_change_most_Å_from_0_to_-1": ["Si8–Si4 2.370 → 2.348", "Si5–Si1 2.370 → 2.349", "Si6–Si2 2.370 → 2.350", "Si7–Si3 2.370 → 2.350", "Si1–Mn1 2.458 → 2.439", "Si4–Si9 2.332 → 2.351"], "columns": "atom | place at x = 0, in Å from the defect's middle | move to x = 1, in Å | moments at x = 0 and 1, in μB", "nearest_atoms": ["Mn1 | 0.00 0.00 0.00 | 0.00 0.00 0.00 | 3.92 4.10", "Si1 | -1.38 -1.38 1.49 | -0.06 0.04 -0.05 | -0.11 -0.02", "Si2 | 1.38 -1.38 -1.49 | 0.06 0.05 0.05 | -0.11 -0.03", "Si3 | -1.38 1.38 -1.49 | -0.06 -0.04 0.04 | -0.11 -0.03", "Si4 | 1.38 1.38 1.49 | 0.06 -0.04 -0.05 | -0.12 -0.03", "Si5 | -2.69 -2.69 0.01 | -0.03 -0.01 0.01 | -0.02 0.00", "Si6 | 2.69 -2.69 -0.01 | 0.03 -0.01 -0.01 | -0.02 0.00", "Si7 | -2.69 2.69 -0.01 | -0.03 0.01 -0.01 | -0.02 0.00", "Si8 | 2.69 2.69 0.01 | 0.04 0.01 0.01 | -0.02 0.00", "Si9 | -0.01 2.75 2.77 | 0.03 -0.05 -0.05 | 0.00 0.00"]}, "curves_in_HSE06": {"columns": "x | Q in u½Å | the cell's energy in eV above its own minimum, of Mn_Si(0) | of Mn_Si(-1). Brackets mark a point that the curve leaves out, as one charge's electrons are changing their state there or before it, and a dash one that wasn't obtained.", "points": ["-4.75 | -7.34 | 2.599 | –", "-3.51 | -5.42 | 1.403 | –", "-2.32 | -3.59 | 0.607 | –", "-1.15 | -1.77 | 0.145 | (0.255)", "0.00 | 0.00 | 0.000 | 0.103", "0.25 | 0.39 | 0.007 | 0.058", "0.50 | 0.77 | 0.026 | 0.026", "0.75 | 1.16 | 0.059 | 0.006", "1.00 | 1.54 | 0.104 | 0.000", "2.17 | 3.35 | (0.221) | 0.138", "3.44 | 5.31 | – | 0.595", "4.76 | 7.35 | – | 1.396", "6.15 | 9.50 | – | 2.598"]}, "host_crystal": {"primitive_cell_Å": ["0.0000 2.7221 -2.7221", "-2.7221 -2.7221 0.0000", "0.0000 2.7221 2.7221"], "supercell_matrix": [[-3, -6, -3], [-3, 0, 3], [-3, 0, -3]], "nearest_image_Å": 16.3, "means_over_directions_in_HSE06": {"optical_permittivity": 11.22, "static_permittivity": 11.2}, "masses_of_one_band_and_valley_in_HSE06": {"electron": {"density_of_states": 0.32, "harmonic_mean": 0.26}, "hole": {"density_of_states": 0.57, "harmonic_mean": 0.22}}}, "notes_on_the_results": {"notes_with_values_in_HSE06_unless_they_name_another_method": ["Mn_Si(0) has opposed moments, and may be a broken-symmetry stand-in for its true spin state.", "In HISS and r²SCAN the carrier changes its orbital on the defect between the minima. The curves keep to one orbital, so barriers beyond that change are less sure.", "In r²SCAN the level stops moving along the line before it reaches the valence band. An excited state, which an extended curve may follow, or other motions could still take it there, so this doesn't show that holes are captured slowly."]}, "run_times": ["HSE06 relaxation and search for lower electronic states in our DFT code, 3 runs (216 atoms): 59 to 85 s each on one H200.", "HSE06 in our DFT code: both charges' relaxations, the points of both curves, and the searches for lower electronic states (216 atoms): 434 s on one H200.", "HSE06 relaxation of the perfect supercell, and band edges in the primitive cell, in our DFT code (216 atoms): 15 s on one H200.", "HSE06 electron–phonon couplings with the band edges in our DFT code (216 atoms): 409 s on one H200.", "DD-r²SCAN in our DFT code: both charges' relaxations, the points of both curves, and the searches for lower electronic states (216 atoms): 748 s on one H200.", "DD-r²SCAN relaxation of the perfect supercell, and band edges in the primitive cell, in our DFT code (216 atoms): 21 s on one H100.", "HISS in our DFT code: both charges' relaxations, the points of both curves, and the searches for lower electronic states (216 atoms): 869 s on one H200.", "HISS relaxation of the perfect supercell, and band edges in the primitive cell, in our DFT code (216 atoms): 27 s on one H200.", "r²SCAN in our DFT code: both charges' relaxations, the points of both curves, and the searches for lower electronic states (216 atoms): 2,970 s on 32 vCPUs (AMD EPYC).", "r²SCAN relaxation of the perfect supercell, and band edges in the primitive cell, in our DFT code (216 atoms): 62 s on 32 vCPUs (AMD EPYC)."]}